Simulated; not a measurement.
{"formula": "CsRbIn2Pb2", "space_group": "P4mm", "property": "band gap", "method": {"name": "HSE06, without phonons or spin–orbit coupling", "program": "dft", "known_error": "In our tests HSE06 closed several narrow gaps, of up to 0.3 eV, and an optical one of 0.75 eV. A zero can also be false where the real crystal has a lower symmetry."}, "values": {"band_gap_eV": 0.0, "band_gap_with_spin_orbit_eV": null}, "structure": {"cell": {"a": 5.038, "c": 9.246}, "sites": [["Cs", "1a", 0, 0, 0], ["Rb", "1b", 0.5, 0.5, 0.3322], ["In", "2c", 0.5, 0, 0.6557], ["Pb", "1a", 0, 0, 0.4553], ["Pb", "1b", 0.5, 0.5, 0.8541]], "relaxed_in": "r²SCAN", "starting_structure": "a calculated one from the Open Quantum Materials Database"}, "ground_state": {"method": "r²SCAN", "program": "dft", "energy_above_hull_meV_per_atom": 8, "band_gap_eV": 0.0, "band_gap_with_spin_orbit_eV": 0.0, "magnetic_order": "none"}, "notes_on_the_results": {"notes": ["HSE06 with spin–orbit coupling wasn't run, since so plain a metal would have no gap with it either.", "The remaining notes are on the crystal's structure and ground state.", "Spin–orbit coupling takes the ground state's density of states at the Fermi level from 0.23 to 0.14 per eV per atom."]}, "run_times": {"this_property": ["HSE06 single point with band energies (6 atoms, 64 k-points, bands at 5 k-points): 14 s on 16 vCPUs (AMD EPYC)."]}}